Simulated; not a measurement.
{"formula": "ErAl2Ge2", "space_group": "P-3m1", "property": "surface energy and work function", "of": {"face": "(1 0 -1 0)", "terminations": ["Er, with AlGe at 1.22 Å beneath it as cut", "AlGe, with AlGe at 1.22 Å beneath it as cut"]}, "method": {"name": "r²SCAN on a slab", "program": "our DFT code", "known_error": "In our r²SCAN tests, work functions were 0.2 eV too low on average and up to 0.7 (37 faces of 16 crystals), and five elements' mean surface energies within 21% of measurement; compounds' are untested."}, "notes": ["The surface stress is rough: in our test on one face of a metal, it went from 0.8 to 1.9 N/m with the mesh and the thickness.", "The cut breaks 10.8 Er–Al (3.37 Å), 10.8 Er–Ge (2.96 Å) and 7.2 Al–Ge (2.53 Å) bonds per nm², besides 3.6 Al–Al (3.10 Å) contacts, for the two new faces together.", "The slab's two sides differ, so its energy and stress are their means, and any pair of numbers is in the order of the terminations.", "The slab is bare and stoichiometric. A learned potential (PET-OMat) chose its cut and starting positions, from which r²SCAN relaxed it, with its middle held. A reconstruction may have been missed, and no other thickness was tried.", "The remaining notes are on the crystal's structure and ground state.", "Er is calculated as trivalent, with its 4f electrons held in the core, so their moment and levels are left out. Its PAW file is pslibrary's, regenerated with an added f projector that was set by agreement with VASP."], "values": {"mean_surface_energy_J_per_m2": 1.0, "work_function_eV": [2.85, 4.62], "mean_tensile_surface_stress_averaged_over_directions_N_per_m": 0.6, "outer_atoms_move_out_from_slab_middle_A": [{"Er": -0.32}, {"Al": -0.48, "Ge": 0.12}]}, "structure": {"cell": {"a": 4.23, "c": 6.557}, "sites": [["Er", "1a", 0, 0, 0], ["Al", "2d", "1/3", "2/3", 0.3549], ["Ge", "2d", "1/3", "2/3", 0.7437]], "relaxed_in": "r²SCAN", "starting_structure": "a calculated one from the Materials Project", "slab": {"atoms": 20, "thickness_A": 14.7, "surface_cell": {"a": 4.23, "b": 6.56, "gamma": 90.0}}}, "ground_state": {"method": "r²SCAN", "program": "our DFT code", "energy_above_hull_meV_per_atom": 0, "magnetic_order_without_4f_moments": "none"}, "notes_on_the_results": {"notes": ["Another cut of this face gives 1.1 J/m²."]}, "run_times": {"this_property": ["The learned potential PET-OMat, first guess at the structure, which DFT may not use (5 atoms): 9 s on 4 vCPUs (AMD EPYC).", "The learned potential PET-OMat, screening and relaxations of candidate slabs, 3 runs (at most 112 atoms): from 18 s (1 face) to 2.8 min (12 faces) on 16 vCPUs (AMD EPYC), summing to 3.7 min.", "Our DFT code, r²SCAN relaxation in a fixed cell, 4 runs (cell with vacuum): from 10 s (10 atoms, 81 k-points, 5 steps) to 48 s (30 atoms, 36 k-points, 6 steps) on 16 vCPUs (AMD EPYC), summing to 2.2 min.", "Our DFT code, r²SCAN single point, 4 runs: from 24 s (10 atoms, 882 k-points) to 37 s (30 atoms, 78 k-points, cell with vacuum) on 16 vCPUs (AMD EPYC), summing to 2.0 min.", "Our DFT code, r²SCAN single point, 4 runs: from 12 s (10 atoms, 169 k-points, cell with vacuum) to 59 s (5 atoms, 2,106 k-points) on 4 vCPUs (AMD EPYC), summing to 2.4 min.", "Together these used 2.3 vCPU-hours.", "These runs were for 4 cuts of its faces together."]}}